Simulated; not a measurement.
{"formula": "Gd2RuAl3", "space_group": "P6_3/mmc", "property": "magnetic ground state among collinear orders", "method": {"name": "r²SCAN", "program": "dft", "known_error": "On compounds whose moments are Gd's in our tests, it told rightly whether a magnet has a net moment or is an antiferromagnet in 74 of 88, and gave a net moment to 14 of the 68 antiferromagnets. Its competing phases and elements may have used any of our builds. Put on one zero, their energies agreed within 0.13 meV per atom in nine of ten, but about one magnetic run in fifty ended in another state."}, "notes": ["The moments are spins alone, and a site's is that within a sphere whose radius is about 0.4 of its atom's shortest bond.", "The polarisation is averaged over about 0.1 eV.", "r²SCAN can choose the wrong magnetic order in a metal."], "caution": "Some of these results are doubtful; see the notes after them.", "structure": {"cell": {"a": 5.531, "c": 8.819}, "sites": [["Gd", "4f", "1/3", "2/3", 0.053], ["Ru", "2a", 0, 0, 0], ["Al", "6h", 0.8393, 0.6786, 0.25]], "relaxed_in": "r²SCAN", "starting_structure": "a calculated one from the Alexandria database"}, "values": {"magnetic_order": "ferromagnetic", "kind_of_order_is_decided_in_this_method": false, "net_moment_μB_per_formula_unit": 14.75, "magnetisation_T": 1.47, "site_moments_μB": {"Gd": 7.23, "Ru": -0.21}, "spin_polarisation_at_fermi_level_percent": 11, "list_of_orders": [{"order": "parallel spins", "energy_meV_per_magnetic_atom": 0}, {"order": "spins opposed in 1/3 of the Gd–Gd pairs at 3.33 Å and none at 3.48 Å", "energy_meV_per_magnetic_atom": 3.3}, {"order": "spins opposed in 2/3 of the Gd–Gd pairs at 3.33 Å and none at 3.48 Å", "energy_meV_per_magnetic_atom": 6.0}, {"order": "spins opposed in none of the Gd–Gd pairs at 3.33 Å and all at 3.48 Å", "energy_meV_per_magnetic_atom": 12.6}, {"order": "spins opposed in all of the Gd–Gd pairs at 3.33 Å and none at 3.48 Å", "energy_meV_per_magnetic_atom": 20}]}, "ground_state": {"method": "r²SCAN", "program": "dft", "energy_above_hull_meV_per_atom": 0}, "notes_on_the_results": {"notes": ["By their coarse meshes of k-points, the list's energies can be several meV off.", "The magnetic order is undecided, since the lowest states are too close to rank with confidence. One of them has opposed spins and no net moment, and the values are for another.", "This is the lowest state found from ten collinear starts. The list's distances and energies, per Gd, are from rougher runs with fewer k-points, on the structure relaxed from parallel spins. With the two compared states relaxed and with the full k-points, the best other state lies 0.5 meV per Gd higher. The list leaves out further states, from +15.2 up."]}}